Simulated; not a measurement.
{"formula": "Pd6AgAu3", "space_group": "P2_1/m", "property": "relaxed structure and formation energy", "method": {"name": "r²SCAN", "program": "dft", "known_error": "On alloys and other crystals with few anions or none in our tests, it missed measured formation enthalpies by 0.05 eV per atom and volumes by 1.5% on average. Its competing phases and elements may have used any of our builds. Put on one zero, their energies agreed within 0.13 meV per atom in nine of ten, but about one magnetic run in fifty ended in another state."}, "notes": ["A learned potential took the relaxation's first steps, and DFT finished it. No distortion of lower symmetry was looked for, except any that an order of spins or orbitals brings, so the crystal may be unstable against one.", "The values with spin–orbit coupling rest on a further run, with no atom moved. All the others leave it out.", "The hull is built from a list of measured and predicted phases of these elements, in the same method. Most of those were relaxed by a learned potential and then loosely by DFT, which in a few left the potential's cell as it was.", "In our tests the cohesive energies of 22 transition metals missed by 0.4 eV per atom on average, and a compound carries its elements' errors in proportion.", "The states at the Fermi level are averaged over about 0.1 eV.", "A label such as Pd1 counts that element's sites, in the structure's order.", "The formation energy is relative to fcc Pd (ferromagnetic in r²SCAN, unlike the real metal; the moments lower that metal by about 10 meV per Pd atom), fcc Ag and fcc Au.", "Our list of phases has no other structure of this formula, so none was compared."], "structure": {"cell": {"a": 7.422, "b": 4.681, "c": 9.674, "beta": 108.36}, "sites": [["Pd", "2e", 0.0015, 0.25, 0.1676], ["Pd", "2e", 0.1953, 0.25, 0.4645], ["Pd", "2e", 0.3955, 0.25, 0.2626], ["Pd", "2e", 0.6004, 0.25, 0.0644], ["Pd", "2e", 0.8, 0.25, 0.8659], ["Pd", "2e", 0.997, 0.25, 0.6666], ["Ag", "2e", 0.5997, 0.25, 0.5656], ["Au", "2e", 0.1956, 0.25, 0.9659], ["Au", "2e", 0.4018, 0.25, 0.7663], ["Au", "2e", 0.8001, 0.25, 0.3656]], "relaxed_in": "r²SCAN", "before_relaxation": {"source": "a calculated one from the Alexandria database", "space_group": "P2_1/m", "cell": {"a": 7.513, "b": 4.721, "c": 9.782, "beta": 108.68}, "sites": [["Pd", "2e", 0.0018, 0.25, 0.1674], ["Pd", "2e", 0.195, 0.25, 0.464], ["Pd", "2e", 0.3952, 0.25, 0.2626], ["Pd", "2e", 0.6007, 0.25, 0.0648], ["Pd", "2e", 0.8015, 0.25, 0.8665], ["Pd", "2e", 0.9979, 0.25, 0.6669], ["Ag", "2e", 0.6004, 0.25, 0.5657], ["Au", "2e", 0.1967, 0.25, 0.966], ["Au", "2e", 0.4024, 0.25, 0.7663], ["Au", "2e", 0.8004, 0.25, 0.3656]]}}, "values": {"formation_energy_eV_per_atom": -0.058, "energy_above_hull_meV_per_atom": 28, "cohesive_energy_eV_per_atom": 3.83, "band_gap_eV": 0.0, "states_at_fermi_level_per_eV_per_atom": 0.82, "unenhanced_sommerfeld_coefficient_mJ_per_K2_per_mol_of_atoms": 1.94, "density_g_per_cm3": 13.92, "volume_Å3_per_atom": 15.95, "magnetic_order": "none", "formation_energy_with_spin_orbit_eV_per_atom": -0.065, "band_gap_with_spin_orbit_eV": 0.0, "states_at_fermi_level_with_spin_orbit_per_eV_per_atom": 0.84, "dimensions_of_bonding": 3, "is_polar": false, "nearest_neighbours_Å": {"Pd–Pd": 2.76, "Pd–Au": 2.77, "Ag–Au": 2.78}, "neighbours": {"Pd1": "4 Au (1 at 2.77, 1 at 2.78 and 2 at 2.85 Å) and 8 Pd (2 at 2.78, 2 at 2.83 and 4 at 2.84 Å) [anticuboctahedron]", "Pd2 and Pd3": "5 Pd at 2.78 to 2.83 Å, 4 Au at 2.78 to 2.85 Å and 3 Ag at 2.84 to 2.86 Å [anticuboctahedron]", "Pd4": "5 Pd at 2.77 to 2.84 Å and 7 Au at 2.80 to 2.86 Å [anticuboctahedron]", "Pd5": "7 Pd at 2.76 to 2.84 Å, 4 Au (1 at 2.79, 1 at 2.81 and 2 at 2.84 Å) and 1 Ag at 2.82 Å [anticuboctahedron]", "Pd6": "6 Pd at 2.76 to 2.84 Å, 1 Ag at 2.80 Å and 5 Au (1 at 2.80, 1 at 2.82 and 3 at 2.85 Å) [anticuboctahedron]", "Ag": "2 Au at 2.78 and 2.79 Å, 8 Pd at 2.80 to 2.86 Å and 2 Ag at 2.85 Å [anticuboctahedron]", "Au1": "11 Pd at 2.77 to 2.85 Å and 1 Au at 2.82 Å [anticuboctahedron]", "Au2": "1 Ag at 2.78 Å, 8 Pd at 2.80 to 2.86 Å and 3 Au (1 at 2.82 and 2 at 2.85 Å) [anticuboctahedron]", "Au3": "9 Pd (2 at 2.78, 2 at 2.82 and 5 at 2.85 Å), 1 Ag at 2.79 Å and 2 Au at 2.85 Å [anticuboctahedron]"}, "lowest_mixture_of_other_formulas": [{"formula": "Pd3Au", "space_group": "Pm-3m", "share_of_atoms": 0.4, "formation_energy_eV_per_atom": -0.055, "structure_is_from": "the Materials Project"}, {"formula": "Pd2AgAu", "space_group": "Imma", "share_of_atoms": 0.4, "formation_energy_eV_per_atom": -0.104, "structure_is_by_analogy": true}, {"formula": "PdAu", "space_group": "I4_1/amd", "share_of_atoms": 0.2, "formation_energy_eV_per_atom": -0.111, "structure_is_from": "our own calculations"}], "energy_above_that_mixture_meV_per_atom": 28}, "notes_on_the_results": {"notes": ["No lower state came from starting with parallel or opposed spins. The first, coarse run had moments, which died in the relaxation."]}, "run_times": {"relaxation_and_ground_state": ["The learned potential PET-MAD, first guess at the structure, which DFT may not use (20 atoms): 14 s on 4 vCPUs (Intel Xeon).", "r²SCAN single point (20 atoms, 36 k-points, spin-polarised): 49 s on 4 vCPUs (Intel Xeon).", "r²SCAN single point, 14 runs (20 atoms): from 14 s (96 k-points, light settings) to 49 s (96 k-points, spin-polarised, light settings) on 16 vCPUs (Intel Xeon), summing to 7.1 min.", "r²SCAN relaxation, 3 runs (20 atoms): from 38 s (270 k-points, 4 steps) to 1.9 min (120 k-points, spin-polarised, 6 steps) on 16 vCPUs (Intel Xeon), summing to 3.4 min.", "r²SCAN single point with band energies (20 atoms, 140 k-points, bands at 216 k-points): 64 s on 16 vCPUs (Intel Xeon).", "r²SCAN single point with density of states (20 atoms, 72 k-points, 576-point k-mesh for the density of states): 47 s on 16 vCPUs (Intel Xeon).", "r²SCAN+SOC single point with density of states (20 atoms, 72 k-points, 576-point k-mesh for the density of states): 2.9 min on 16 vCPUs (Intel Xeon).", "Together these used 4.1 vCPU-hours."]}}